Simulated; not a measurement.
{"formula": "AlF3", "space_group": "P4/nmm", "property": "self-trapping of a carrier as a small polaron", "of": {"carrier": "electron"}, "method": {"name": "r²SCAN supercell at one k-point, searched from several distortions in PBEsol, with the carrier's self-interaction avoided by taking its energy from an orbital of the distorted, neutral cell and its forces from a run with a twentieth of it, and corrected for the cell's size", "program": "VASP 6.6.1, with our DFT code for the permittivities, and pydefect 0.10.1 for the correction", "known_error": "In 34 cases in oxides and halides, of which only three were free holes, it agreed with measurement on whether a carrier traps itself."}, "notes": ["The remaining notes are on the crystal's structure and ground state.", "A real form can lie above another if it is made at high pressure or temperature. DFT can also misrank two forms, as r²SCAN puts rutile above anatase, and hcp Co above bcc.", "The gap of a halide in r²SCAN is typically 25 to 35% too narrow, by our tests."], "caution": "Some of these results are doubtful; see the notes after them.", "structure": {"origin_choice": 2, "cell": {"a": 10.2, "c": 7.188}, "sites": [["Al", "2c", 0.25, 0.25, 0.0907], ["Al", "2c", 0.25, 0.25, 0.5876], ["Al", "4d", 0, 0, 0], ["Al", "8i", 0.25, 0.5864, 0.6715], ["F", "2c", 0.25, 0.25, 0.3378], ["F", "2c", 0.25, 0.25, 0.8412], ["F", "4f", 0.75, 0.25, 0.2448], ["F", "8h", 0.1267, 0.8733, 0.5], ["F", "8i", 0.25, 0.0764, 0.5887], ["F", "8j", 0.1212, 0.1212, 0.0909], ["F", "16k", 0.0516, 0.6225, 0.1629]], "relaxed_in": "r²SCAN", "starting_structure": "a measured one from the Crystallography Open Database"}, "values": {"trapping_energy_eV": null}, "ground_state": {"method": "r²SCAN", "program": "our DFT code", "energy_above_hull_meV_per_atom": 23, "magnetic_order": "none"}, "notes_on_the_results": {"notes": ["The supercell has 128 atoms, and its images lie 12.5 Å apart. In that cell, at one mean-value k-point, away from Γ, VASP relaxed four starting distortions with PBEsol, and then with r²SCAN the three lowest that stayed localised. In r²SCAN, at that k-point, the undistorted cell's lowest empty orbital is 56% on F and 44% on Al, counting only what lies within spheres about the atoms, which would miss much of it if it is s-like. The electron's level is the energy of the lowest empty orbital of the distorted, neutral cell.", "The numbers below aren't settled, and the electron may not be trapped at all, since it is spread over many atoms, and bound only by the correction for the cell's size.", "The electron may trap itself, but gains only 0.10 eV over a free one at the conduction-band bottom, which is within this method's error. Its level lies 4.50 eV below that edge, and the distortion costs 4.40 eV of that.", "24% of its orbital is on one F, with 36% in all on two Al and 34% in all on four more F nearby. The first F's 2 bonds to Al, of 1.77 Å, lengthen by between 0.12 and 0.20 Å. The angle between those two bonds closes from 141° to 93°. Of the atoms that hold it, two Al close from 3.34 to 2.81 Å.", "These energies already include pydefect's correction for the cell's small size, mostly for the ions' polarisation beyond it. It lowers the electron's energy by 0.58 eV and deepens its level by 1.14 eV, but those parts depend on the supercell, and only the totals belong to the crystal. The correction uses a high-frequency permittivity of 1.8 to 1.9 by axis, and a static permittivity of 4.4 to 4.8 by axis.", "Other starting structures left the electron on and around one Al (one with 6 F neighbours), 0.02 eV higher (too little to tell which is truly lower), or on a single Al of another site (one with 6 F neighbours), 0.02 eV higher (too little to tell which is truly lower). A lower state may have been missed, since the starting structures covered three of the four sites of Al.", "Hopping barrier: not settled, since at a hop's midpoint the carrier spreads too far for this cell to show whether it is still bound.", "The remaining notes are on the crystal's structure and ground state.", "The crystal lies 23 meV per atom above another structure of this formula, a measured one (COD 1000467) in space group R-3c."]}, "run_times": {"this_property": ["Our DFT code, r²SCAN single point (64 atoms, 16 k-points): 34 s on 4 vCPUs (AMD EPYC).", "Our DFT code, r²SCAN DFPT Γ-point phonons, permittivity and Born charges with their ground state (64 atoms, 16 k-points, further k-points of its own for the field's response): 3.8 min on 16 vCPUs (AMD EPYC).", "pydefect, finite-size charge corrections, 8 runs: 2 to 3 s each on 4 vCPUs (AMD EPYC), summing to 21 s."]}}